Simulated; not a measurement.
{"formula": "RbFeCrTe3", "space_group": "P2_1/m", "property": "relaxed structure and formation energy", "method": {"name": "r²SCAN+rVV10", "program": "dft"}, "notes": ["A learned potential took the relaxation's first steps, and DFT finished it. No distortion of lower symmetry was looked for, except any that an order of spins or orbitals brings, so the crystal may be unstable against one.", "The values with spin–orbit coupling rest on a further run, with no atom moved and the spins started along c. All the others leave it out.", "The hull is built from a list of measured and predicted phases of these elements, in the same method. Most of those were relaxed by a learned potential and then loosely by DFT, which in a few left the potential's cell as it was.", "In our tests the cohesive energies of 22 transition metals missed by 0.4 eV per atom on average, and a compound carries its elements' errors in proportion.", "The states at the Fermi level are averaged over about 0.1 eV.", "A label such as Te1 counts that element's sites, in the structure's order.", "Our list of phases has no other structure of this formula, so none was compared.", "r²SCAN+rVV10 can give a metal moments that are too large, or that the real one lacks, and can choose the wrong order.", "r²SCAN puts the magnetic metals Cr, Fe and Co too low in energy beside many of their compounds, so this crystal's energy above the hull may be too high."], "caution": "Some of these results are doubtful; see the notes after them.", "structure": {"cell": {"a": 9.416, "b": 4.05, "c": 10.265, "beta": 113.72}, "sites": [["Rb", "2e", 0.2226, 0.25, 0.2461], ["Fe", "2e", 0.07, 0.25, 0.5836], ["Cr", "2e", 0.6743, 0.25, 0.153], ["Te", "2e", 0.127, 0.25, 0.8544], ["Te", "2e", 0.5287, 0.25, 0.8633], ["Te", "2e", 0.7613, 0.25, 0.4486]], "relaxed_in": "r²SCAN+rVV10", "before_relaxation": {"source": "a calculated one from the Open Quantum Materials Database", "space_group": "P2_1/m", "cell": {"a": 9.626, "b": 4.012, "c": 10.295, "beta": 113.29}, "sites": [["Rb", "2e", 0.2116, 0.25, 0.2442], ["Fe", "2e", 0.0616, 0.25, 0.5817], ["Cr", "2e", 0.6652, 0.25, 0.1465], ["Te", "2e", 0.1375, 0.25, 0.8568], ["Te", "2e", 0.5297, 0.25, 0.8588], ["Te", "2e", 0.7673, 0.25, 0.4436]]}}, "values": {"formation_energy_eV_per_atom": -0.581, "energy_above_hull_meV_per_atom": 11, "cohesive_energy_eV_per_atom": 3.42, "band_gap_eV": 0.0, "states_at_fermi_level_per_eV_per_atom": 0.19, "unenhanced_sommerfeld_coefficient_mJ_per_K2_per_mol_of_atoms": 0.44, "density_g_per_cm3": 5.34, "volume_Å3_per_atom": 29.87, "magnetic_order": "ferrimagnetic", "kind_of_order_is_decided_in_this_method": false, "net_moment_μB_per_formula_unit": 0.87, "formation_energy_with_spin_orbit_eV_per_atom": -0.576, "band_gap_with_spin_orbit_eV": 0.0, "states_at_fermi_level_with_spin_orbit_per_eV_per_atom": 0.18, "dimensions_of_bonding": 3, "is_polar": false, "nearest_neighbours_Å": {"Fe–Te": 2.61, "Cr–Te": 2.73, "Rb–Te": 3.6}, "neighbours": {"Rb": "7 Te at 3.60 to 3.75 Å", "Fe": "4 Te (1 at 2.61 and 3 at 2.67 Å) and 2 Fe at 2.64 Å [FeTe₄ tetrahedron, angles 98 to 121°]", "Cr": "6 Te at 2.73 to 2.81 Å [CrTe₆ octahedron, angles 84 to 97°]", "Te1": "1 Fe at 2.61 Å, 2 Cr at 2.78 Å and 3 Rb (2 at 3.64 and 1 at 3.75 Å)", "Te2": "3 Cr (1 at 2.73 and 2 at 2.74 Å) and 2 Rb at 3.60 Å", "Te3": "3 Fe at 2.67 Å, 1 Cr at 2.81 Å and 2 Rb at 3.68 Å"}, "shortest_distances_of_other_pairs_Å": {"Fe–Cr": 3.46}, "lowest_mixture_of_other_formulas": [{"formula": "RbCr3Te5", "space_group": "C2/m", "share_of_atoms": 0.5, "formation_energy_eV_per_atom": -0.628, "structure_is_by_analogy": true}, {"formula": "RbFeTe2", "space_group": "C2/c", "share_of_atoms": 0.444, "formation_energy_eV_per_atom": -0.627, "structure_is_by_analogy": true}, {"formula": "Fe", "share_of_atoms": 0.056}], "energy_above_that_mixture_meV_per_atom": 11}, "notes_on_the_results": {"notes": ["Through its 4 Te, Fe shares edges with 2 Fe and 2 Cr, and corners with 2 Fe (Fe–Te–Fe 98°) and 1 Cr. Through its 6 Te, Cr shares edges with 2 Fe and 4 Cr, and a corner with 1 Fe. That count leaves out Rb.", "The formation energy is relative to bcc Rb, ferromagnetic bcc Fe, antiferromagnetic bcc Cr and trigonal Te.", "The magnetic order is undecided, since the lowest states are too close to rank with confidence.", "It has no gap, as the valence and conduction bands overlap, by at least 0.51 eV.", "With spin–orbit coupling it has no gap, as the valence and conduction bands, of both spins together, overlap by at least 0.29 eV. Without it there is none, as they overlap by at least 0.35 eV. The two overlaps come from different k-points, so a change in them needn't all be the coupling's."], "on_the_method": {"known_error": "On compounds with a large volume per atom in our tests, it missed measured formation enthalpies by 0.06 eV per atom and volumes by 1.7% on average. Its competing phases and elements may have used any of our builds. Put on one zero, their energies agreed within 0.13 meV per atom in nine of ten, but about one magnetic run in fifty ended in another state."}}, "run_times": {"relaxation_and_ground_state": ["The learned potential PET-OMat, first guess at the structure, which DFT may not use (12 atoms): 8 s on 4 vCPUs (AMD EPYC).", "r²SCAN+rVV10 single point (12 atoms, 32 k-points, spin-polarised): 31 s on 4 vCPUs (Intel Xeon).", "r²SCAN+rVV10 single point, 33 runs (spin-polarised): from 13 s (12 atoms, 100 k-points, light settings) to 78 s (24 atoms, 60 k-points, light settings) on 16 vCPUs (Intel Xeon), summing to 19 min.", "r²SCAN+rVV10 relaxation, 4 runs (spin-polarised): from 39 s (12 atoms, 120 k-points, 6 steps) to 1.9 min (24 atoms, 36 k-points, 6 steps) on 16 vCPUs (Intel Xeon), summing to 4.5 min.", "r²SCAN+rVV10 single point (12 atoms, 100 k-points, spin-polarised, light settings): 80 s on 16 vCPUs (Intel Xeon).", "r²SCAN+rVV10 single point with band energies, 4 runs (12 atoms, 240 k-points, spin-polarised): from 34 s (bands at 11 k-points) to 1.9 min (bands at 201 k-points) on 16 vCPUs (Intel Xeon), summing to 3.8 min.", "r²SCAN+rVV10 single point with density of states (12 atoms, 63 k-points, 504-point k-mesh for the density of states, spin-polarised): 27 s on 16 vCPUs (Intel Xeon).", "r²SCAN+rVV10+SOC single point with density of states (12 atoms, 63 k-points, 504-point k-mesh for the density of states): 1.9 min on 16 vCPUs (Intel Xeon).", "r²SCAN+rVV10+SOC single point with band energies (12 atoms, 63 k-points, bands at 19 k-points): 62 s on 16 vCPUs (Intel Xeon).", "Together these used 8.7 vCPU-hours."]}}